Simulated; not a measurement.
{"formula": "CoSbAsO6", "space_group": "P-31c", "property": "magnetic ground state among collinear orders", "method": {"name": "r²SCAN+U (U = 2.3 eV on Co)", "program": "dft", "known_error": "On oxides and halides with a U in our tests, it told rightly whether a magnet has a net moment or is an antiferromagnet in 158 of 184, missed measured ordered moments by 0.3 μB on average, and gave an order to 10 of 11 that really have none. Its competing phases and elements may have used any of our builds. Put on one zero, their energies agreed within 0.13 meV per atom in nine of ten, but about one magnetic run in fifty ended in another state."}, "notes": ["The moments are spins alone, and a site's is that within a sphere whose radius is about 0.4 of its atom's shortest bond.", "The values with spin–orbit coupling rest on a further run, with no atom moved and the spins started along c. All the others leave it out.", "In our tests on oxides, the gap in r²SCAN with a U missed measured ones by 0.5 eV on average, and was about as often too wide as too narrow."], "caution": "Some of these results are doubtful; see the notes after them.", "structure": {"cell": {"a": 5, "c": 8.946}, "sites": [["Co", "2b", 0, 0, 0], ["Sb", "2c", "1/3", "2/3", 0.25], ["As", "2d", "2/3", "1/3", 0.25], ["O", "12i", 0.0215, 0.3685, 0.6346]], "relaxed_in": "r²SCAN+U (U = 2.3 eV on Co)", "starting_structure": "a calculated one from the Alexandria database"}, "values": {"magnetic_order": "antiferromagnetic", "kind_of_order_is_decided_in_this_method": true, "net_moment_μB_per_formula_unit": 0.0, "site_moments_μB": {"Co": [2.68, -2.68]}, "with_spin_orbit": {"sizes_of_spin_moments_μB": {"Co": 2.68}}, "without_it_on_the_same_k_points": {"sizes_of_spin_moments_μB": {"Co": 2.68}}, "list_of_orders": [{"order": "the ground state's order (spins opposed in all of the Co–Co pairs at 4.47 Å and none at 5.00 Å)", "energy_meV_per_magnetic_atom": -6.2}, {"order": "spins opposed in none of the Co–Co pairs at 4.47 Å and 2/3 at 5.00 Å", "energy_meV_per_magnetic_atom": -4.3}, {"order": "spins opposed in half of the Co–Co pairs at 4.47 Å and 2/3 at 5.00 Å", "energy_meV_per_magnetic_atom": -3.3}, {"order": "spins opposed in half of the Co–Co pairs at 4.47 Å and none at 5.00 Å", "energy_meV_per_magnetic_atom": -3.1}, {"order": "parallel spins", "energy_meV_per_magnetic_atom": 0}]}, "ground_state": {"method": "r²SCAN+U", "program": "dft", "energy_above_hull_meV_per_atom": 55}, "notes_on_the_results": {"notes": ["By their coarse meshes of k-points, the list's energies can be several meV off.", "Spins are opposed in all of the Co–Co pairs at 4.47 Å and in none at 5.00 Å. The spins form alternating (001) layers, 4.5 Å apart.", "This is the lowest state found from eight collinear starts. The list's distances and energies, per Co, are from rougher runs with fewer k-points, on the structure relaxed from parallel spins. With the full k-points, and relaxed only where that promised a gain, this state lies 6.2 meV per Co below parallel spins. Relaxing this order promised next to no gain, so its structure is the one to which the parallel start relaxed. The list leaves out further states, from −2.3 up.", "The electrons with a U may settle in several states, and this is the lowest that a search found in this cell."]}}